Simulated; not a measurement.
{"formula": "YCuMgSe3", "space_group": "Cmcm", "property": "Bader charges", "method": {"name": "r²SCAN, with Bader's analysis of the density", "program": "our DFT code", "known_error": "In our tests on over 100 crystals, our DFT code's and VASP's mean charges of an element differed by 0.01 e in the median, and by about 0.3 e at most, in perchlorates, where our DFT code's match a calculation with all the electrons."}, "notes": ["A Bader charge is not an oxidation state: in a salt it's usually smaller, and in an alloy it also counts how the atoms share the space.", "Our own script averages the atoms' charges, and gives any maximum of the density on a bond between two like atoms of a non-metal or metalloid to those atoms.", "The remaining notes are on the crystal's structure and ground state.", "r²SCAN puts Cu's and Ag's filled d levels too high, so such a compound's gap is typically 0.6 to 1.1 eV too narrow, and can close."], "structure": {"cell": {"a": 3.85, "b": 12.762, "c": 10.687}, "sites": [["Y", "4a", 0, 0, 0], ["Cu", "4c", 0, 0.4804, 0.25], ["Mg", "4c", 0, 0.7684, 0.25], ["Se", "4c", 0, 0.1018, 0.25], ["Se", "8f", 0, 0.3532, 0.082]], "relaxed_in": "r²SCAN", "starting_structure": "a calculated one from the Open Quantum Materials Database"}, "values": {"mean_charges_e": {"Y": 1.92, "Cu": 0.25, "Mg": 1.7, "Se": -1.29}, "mean_basin_volumes_Å3": {"Y": 14.8, "Cu": 14.1, "Mg": 7.0, "Se": 31.8}}, "ground_state": {"method": "r²SCAN", "program": "our DFT code", "energy_above_hull_meV_per_atom": 104, "magnetic_order": "none"}, "run_times": {"this_property": ["Our DFT code, r²SCAN single point with Bader charges (12 atoms, 180 k-points): 26 s on 4 vCPUs (AMD EPYC)."]}}